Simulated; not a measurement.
{"formula": "YbCuBi", "space_group": "P6_3mc", "property": "Seebeck coefficient against doping and temperature", "of": {"carriers": "electrons"}, "method": {"name": "Boltzmann equation at a constant relaxation time, on HSE06's bands with spin–orbit coupling, as our own script fitted them to its levels and r²SCAN's", "program": "The DFT code and BoltzTraP2 26.3.1", "known_error": "In our tests on five undoped semimetals at 300 K, it had the wrong sign in two, and missed the measured coefficients by 8 to 79 μV/K, while it gave another, Fe₂VAl, a false gap of about 1 eV. In later tests with the DFT code on ScAs and WSi₂, whose bands overlap by over 1 eV, it had the right signs, and missed their small coefficients by up to 7 μV/K. Our only test on a doped crystal whose bands overlap by over 0.1 eV in r²SCAN was Cu₃SbSe₄, which is really a semiconductor, and there it missed measured coefficients by up to 370 μV/K."}, "notes": ["BoltzTraP2 interpolated the bands from 629 k-points that symmetry leaves distinct, and misses further points near the edges by about 8 meV.", "Each mass is that of one parabolic band with as many electrons and the same conductivity or Seebeck coefficient. Those are of the electrons alone, and count the undoped crystal's own among them.", "The values without an axis are for grains of all orientations side by side.", "While one sign of carrier conducts, the coefficient depends on how the relaxation time changes with energy, and not on its length. The second set of values has scattering in proportion to the density of states, which in doped crystals missed measurements by more, nearly always falling short, and sometimes had the wrong sign. Among undoped semimetals it had the measured sign in CoSi, NbP, NbAs, TaAs and ScAs, but on r²SCAN's bands not in Fe₂VAl.", "Doping only moves the Fermi level in the static crystal's bands, which is crude at 10²¹ per cm³. Phonon drag and polarons are left out, and whether the crystal can be so doped or so heated isn't calculated.", "The remaining notes are on the crystal's structure and ground state.", "r²SCAN binds trivalent Yb too weakly, by about 0.6 eV for each Yb atom beyond its usual error, and divalent YbCl₂ by 0.4, in our tests against measurement."], "caution": "Some of these results are doubtful; see the notes after them.", "structure": {"cell": {"a": 4.609, "c": 7.54}, "sites": [["Yb", "2a", 0, 0, 0], ["Cu", "2b", "1/3", "2/3", 0.1768], ["Bi", "2b", "1/3", "2/3", 0.7681]], "relaxed_in": "r²SCAN", "starting_structure": "a calculated one from the Materials Project"}, "values": {"net_doping_per_cm3": [1e+18, 1e+19, 1e+20, 1e+21], "seebeck_coefficient_microvolt_per_K": {"300 K": [-13, -13, -15, -16], "600 K": [-23, -23, -27, -33], "900 K": [-30, -30, -36, -48]}, "seebeck_coefficient_with_scattering_by_density_of_states_microvolt_per_K": {"300 K": [23, 22, 15, 1], "600 K": [65, 64, 51, 1], "900 K": [71, 72, 70, 12]}, "seebeck_coefficient_by_axis_microvolt_per_K": {"a": {"300 K": [-16, -16, -18, -17], "600 K": [-29, -30, -33, -35], "900 K": [-38, -39, -44, -51]}, "c": {"300 K": [-1, -1, -2, -7], "600 K": [-1, -1, -3, -18], "900 K": [0, 0, -3, -28]}}, "conductivity_over_relaxation_time_1e18_per_ohm_m_s": {"300 K": [62, 62, 66, 110], "600 K": [62, 63, 67, 110], "900 K": [64, 64, 68, 110]}, "conductivity_over_relaxation_time_by_axis_1e18_per_ohm_m_s": {"a": {"300 K": [72, 73, 79, 140], "600 K": [73, 74, 80, 140], "900 K": [75, 75, 81, 140]}, "c": {"300 K": [41, 41, 41, 46], "600 K": [41, 41, 41, 47], "900 K": [42, 42, 42, 48]}}, "undoped_seebeck_coefficient_microvolt_per_K": {"300 K": -13, "600 K": -23, "900 K": -29}, "undoped_seebeck_coefficient_with_scattering_by_density_of_states_microvolt_per_K": {"300 K": 23, "600 K": 65, "900 K": 71}, "undoped_seebeck_coefficient_by_axis_microvolt_per_K": {"a": {"300 K": -16, "600 K": -29, "900 K": -38}, "c": {"300 K": -1, "600 K": -1, "900 K": 0}}, "undoped_conductivity_over_relaxation_time_1e18_per_ohm_m_s": {"300 K": 62, "600 K": 62, "900 K": 64}, "undoped_conductivity_over_relaxation_time_by_axis_1e18_per_ohm_m_s": {"a": {"300 K": 72, "600 K": 73, "900 K": 75}, "c": {"300 K": 41, "600 K": 41, "900 K": 42}}, "undoped_carriers_of_each_sign_per_cm3": {"300 K": 1.8e+20, "600 K": 1.9e+20, "900 K": 2e+20}, "fermi_level_above_the_conduction_band_bottom_eV": {"300 K": [0.13, 0.13, 0.17, 0.4], "600 K": [0.12, 0.12, 0.16, 0.4], "900 K": [0.1, 0.1, 0.14, 0.38]}, "conductivity_mass_in_electron_masses": {"300 K": [0.26, 0.26, 0.27, 0.31], "600 K": [0.27, 0.27, 0.28, 0.32], "900 K": [0.28, 0.28, 0.29, 0.33]}, "seebeck_mass_in_electron_masses": {"300 K": [0.79, 0.8, 0.83, 0.88], "600 K": [0.84, 0.84, 0.86, 0.91], "900 K": [0.87, 0.87, 0.88, 0.92]}, "highest_power_factor_over_relaxation_time_1e10_W_per_m_K2_s": {"300 K": 2.8, "600 K": 12, "900 K": 26}, "doping_at_that_power_factor_per_cm3": {"300 K": 1e+21, "600 K": 1e+21, "900 K": 1e+21}, "seebeck_coefficient_at_that_power_factor_microvolt_per_K": {"300 K": -16, "600 K": -33, "900 K": -48}, "overlap_of_these_bands_eV": 0.73}, "ground_state": {"method": "r²SCAN", "program": "dft", "energy_above_hull_meV_per_atom": 58, "magnetic_order": "none"}, "notes_on_the_results": {"notes": ["The bands are r²SCAN's, corrected by a fit to HSE06's own levels at 62 k-points. Near the edges the fit misses a point that is left out of it by about 28 meV, on average.", "The bands have an overlap of 0.73 eV, against an overlap of 0.41 eV in r²SCAN with spin–orbit coupling. A narrow gap or an overlap can change much with the method, and these results with it. HSE06 places f bands only roughly, so these results would be unreliable if the narrow f bands of Yb lay near a band edge, which this calculation doesn't tell.", "Within 0.3 eV of their bottom, the conduction bands have minima at M (3 valleys). Near the valence band's top the fit misses one of HSE06's own levels by 32 meV. Near the conduction band's bottom the fit misses one of HSE06's own levels by 42 meV, so a valley there may be only the fit's, and the electrons' masses and coefficients may be well off. Valleys with a barrier of under 15 meV between them count as one.", "If the real crystal has a gap, even HSE06 may leave it too narrow or closed, since the structure was relaxed without one, which can move the bonds that set it.", "The undoped crystal's own electrons and holes change the coefficient by 10 μV/K or more up to 10²¹ per cm³ at 300 K, up to 10²¹ at 600 K and up to 10²¹ at 900 K, and the second set's often at heavier doping and lower temperature too. Those values hang on the overlap, and on giving electrons and holes the same relaxation time.", "The undoped values hang on the overlap, and the coefficient above all on the assumption that electrons and holes have the same relaxation time. At 300, 600 and 900 K the two sets disagree even in its sign, so the bands alone don't settle it.", "The highest power factor is sought among the dopings of 10¹⁷ to 10²¹ per cm³ that give the coefficient the carriers' own sign, and leave the Fermi level within 0.5 eV of the overlap. At 300, 600 and 900 K it is still rising at one of those limits. At 300, 600 and 900 K its coefficient is under 100 μV/K in size, so the carriers' own conduction of heat would leave a poor thermoelectric.", "The remaining notes are on the crystal's structure and ground state.", "Learned potentials relaxed some other structures of this formula and put them higher, and DFT didn't calculate them, so one may still be lower.", "r²SCAN puts ytterbium's filled 4f states too high, which often closes a gap. In that functional the crystal's electrons nearly fill whole bands, so the real one may well be a semiconductor.", "Spin–orbit coupling takes the ground state's density of states at the Fermi level from 0.18 to 1.28 per eV per atom. So large a change may come from a sharp peak, and is then unreliable."]}, "run_times": {"this_property": ["r²SCAN+SOC single point with band energies, 12 runs (6 atoms, 486 k-points): from 20 s (bands at 8 k-points) to 65 s (bands at 71 k-points) on 16 vCPUs, summing to 8.9 min.", "Gaussian-process model of a hybrid's correction to the bands, 5 runs: 2 to 7 s each on 4 vCPUs (Intel Xeon), summing to 18 s.", "HSE06+SOC single point with band energies, 4 runs (6 atoms, 48 k-points, light settings): from 10 min to 16 min (both of those: bands at 12 k-points) on 16 vCPUs (Intel Xeon), summing to 51 min.", "BoltzTraP2, band interpolation and Boltzmann transport (6 atoms, 28 bands, 629 irreducible k-points): 44 s on 4 vCPUs (Intel Xeon).", "BoltzTraP2, band interpolation and search for valleys (6 atoms, 28 bands, 629 irreducible k-points): 24 s on 4 vCPUs (Intel Xeon).", "Together these used 16 vCPU-hours."]}}